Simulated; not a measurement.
{"formula": "V6Mo3Ru", "space_group": "P2_1/m", "property": "electric field gradients and quadrupole couplings", "method": {"name": "r²SCAN", "program": "dft", "known_error": "In our tests on 74 crystals, 83 quadrupole couplings of various elements lay typically 10% from the measured ones, and within 25% four times in five, though small ones can be far off."}, "caution": "Some of these results are doubtful; see the notes after them.", "values": {"sites": null}, "structure": {"cell": {"a": 7.412, "b": 4.287, "c": 9.069, "beta": 105.82}, "sites": [["V", "2e", 0.0493, 0.25, 0.3984], ["V", "2e", 0.1487, 0.25, 0.7037], ["V", "2e", 0.247, 0.25, 0.9998], ["V", "2e", 0.4501, 0.25, 0.6022], ["V", "2e", 0.6515, 0.25, 0.1972], ["V", "2e", 0.853, 0.25, 0.8012], ["Mo", "2e", 0.3478, 0.25, 0.2997], ["Mo", "2e", 0.5487, 0.25, 0.8987], ["Mo", "2e", 0.7555, 0.25, 0.4977], ["Ru", "2e", 0.9495, 0.25, 0.0995]], "relaxed_in": "r²SCAN", "starting_structure": "a calculated one from the Alexandria database"}, "ground_state": {"method": "r²SCAN", "program": "dft", "energy_above_hull_meV_per_atom": 14, "magnetic_order": "none"}, "notes_on_the_results": {"notes": ["The gradients are for atoms at rest. Vzz is the tensor's principal value of largest size, in 10²¹ V/m², and η its asymmetry. C_Q is the size of eQVzz/h, for ⁵¹V, which has spin 7/2 and Q = −52 mb (Stone, IAEA, INDC(NDS)-0833, 2021). A site's number counts its element's sites in the structure's order. None is given as a value, since a gradient at V didn't settle.", "At V1, Vzz = +0.32 at 88° to its shortest bond (to Mo) and η = 0.42, so ⁵¹V has C_Q = 0.404 MHz and its highest NQR line at 0.085 MHz. A coarser mesh of k-points changes it by 16%.", "At V2, Vzz = −1.28 at 54° to its shortest bond (to V) and η = 0.09, so ⁵¹V has C_Q = 1.61 MHz and its highest NQR line at 0.345 MHz.", "At V3, Vzz = −0.20 along its bonds to Mo and Ru and η = 0.38, so ⁵¹V has C_Q = 0.256 MHz and its highest NQR line at 0.054 MHz. A coarser mesh of k-points changes it by 24%.", "The gradient at V4 didn't settle, since its Vzz of about +0.08 changes by 0.04 on a coarser mesh of k-points.", "At V5, Vzz = −0.31 towards a neighbouring Mo and η = 0.82, so ⁵¹V has C_Q = 0.395 MHz and its highest NQR line at 0.078 MHz. A coarser mesh of k-points changes it by 8%.", "At V6, Vzz = −0.23 along its bonds to Mo and Ru and η = 0.23, so ⁵¹V has C_Q = 0.286 MHz and its highest NQR line at 0.061 MHz. A coarser mesh of k-points changes it by 22%.", "By Löwdin's projections, V1's d orbitals hold 3.95 electrons, and dxy + dx²−y² − (dxz + dyz)/2 − dz² is +0.09, with z along the axis of Vzz; V2's d orbitals hold 3.97 electrons, and dxy + dx²−y² − (dxz + dyz)/2 − dz² is −0.01, with z along the axis of Vzz; V5's d orbitals hold 3.93 electrons, and dxy + dx²−y² − (dxz + dyz)/2 − dz² is −0.02, with z along the axis of Vzz. These counts move charge from anions to cations, so they compare only between sites with like neighbours, and to about 0.03 electron. A positive imbalance makes Vzz more positive, but uneven p orbitals, which aren't counted, often outweigh it.", "Vzz at other sites: Mo1 +2.33, Mo2 +2.08, Mo3 −0.71, Ru −2.09.", "At another element's site that isn't called unsure, a coarser mesh of k-points may change the gradient by up to a quarter, or by 0.04 × 10²¹ V/m² where it is small."]}, "run_times": {"this_property": ["r²SCAN single point with electric field gradients, 2 runs (20 atoms): 48 s (320 k-points) and 1.9 min (672 k-points) on 16 vCPUs (Intel Xeon).", "r²SCAN single point (20 atoms, 320 k-points): 40 s on 16 vCPUs (AMD EPYC).", "Together these used 53 vCPU-minutes."]}}